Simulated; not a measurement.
{"material": "amorphous Lu₂O₃ on SiGe", "family": "amorphous insulators on silicon, germanium and other cubic channels", "design": {"channel": "SiGe", "host": "Lu", "guest": null, "share": 0.2, "nitrogen": 0}, "what": "one periodic stack of amorphous Lu₂O₃ and SiGe(001), with two interfaces", "formula": "Lu46Ge44O85Si44", "method": "A stack is periodic, with two abrupt interfaces on SiGe(001), and has no native oxide, interlayer, hydrogen or fixed charge. The insulator has just enough extra anions to take the electrons of the faces' cut bonds. The channel is an unstrained, ordered cell of eight atoms, and not a random alloy. The insulator was melted and quenched between the faces by the learned potential PET-MAD, with every mass set to 25 u, under restraints that keep the channel whole, its back bonds free of anions, the anions apart and the film unpolarised. Then r²SCAN relaxed it for up to about eight steps at one k-point, with the channel's inner planes held, and lined up the two sides by the potentials at their atoms. The insulator's edges are medians over 6 cells of the glass alone, which PET-MAD quenched and r²SCAN relaxed. They are from PBE0 with 1/ε∞ of exact exchange, in one snapshot of PET-MAD's zero-point and 300 K vibrations. The channel's edges are HSE06's at r²SCAN's lattice, with the valence edge raised as spin–orbit coupling raises r²SCAN's. The code is our DFT code, but for the channel's lattice and spin–orbit shift and the glass's ε∞, which are VASP's.", "check_against_measurements": {"summary": "This method failed its check, against internal photoemission from one group on 12 channels and photoemission from seven groups on silicon. Between channels, a change in the insulator's conduction edge over the channel's valence edge was 0.68 eV off (root mean square), where 0.5 was allowed and predicting no change gives 0.70. A change of insulator was 0.69 eV off for electrons, against 0.64, and 0.87 for holes, against 0.92. Without silica, both were about twice as far off as predicting no change. Against internal photoemission, the conduction edges of insulators other than silica lay 0.5 eV too low on silicon, on average, and 0.5 eV too high on germanium. Barriers for holes were 0.7 eV too high on average, and Al₂O₃'s and HfO₂'s on silicon 0.9 to 2.3 eV too high. Nine of the alloy channels weren't compared, SiGe among them. The channel's gap, which the barrier for electrons subtracts, is unchecked, as are the density, the permittivity and the bonds.", "properties": {}}, "caveats": ["The potential feels no long-range field, and it sets where the ions near the interface end up, and so the interface's dipole. Melting eight pairs again in r²SCAN moved their mean barriers by up to 0.7 eV, and the standard errors leave that out.", "A stack has a gap if r²SCAN gives it over 0.3 eV at its one k-point. The others are averaged in, and the mean is unsound if they are the majority.", "By our own rule, a cell is partly crystallised if its cations' strongest Bragg peak is over half a perfect crystal's. Glassy ones have 0.15 to 0.4 of it, and some lie between.", "The hybrid's gaps of these glasses can miss those of real films by about 2 eV either way. Silica's is 9.9 eV against a measured 8.9 (Afanas'ev and Stesmans, 2000)."], "this_stack": {"electron_barrier_ev": 2.255, "hole_barrier_ev": 2.359, "r2scan_gap_at_one_k_point_ev": 0.173}, "mean_of_all_stacks": {"electron_barrier_ev": 2.129, "hole_barrier_ev": 2.485, "percent_with_a_gap": 90.0}, "partly_crystallised": false, "strongest_bragg_peak_of_the_cations": 0.199, "mean_atom_of_the_channel_faces": {"bonds_to_insulator_anions": 2.0, "bonds_to_insulator_cations": 0.0, "bonds_along_the_face": 0.125, "share_with_under_four_bonds": 0.0}, "largest_force_left_ev_angstrom": 1.753, "quench_ps": 13.8, "structure_from_learned_potential": {"lattice_angstrom": [[11.106, 0.0, 0.0], [0.0, 11.106, 0.0], [0.0, 0.0, 30.396]], "sites_fractional": [["Si", 0.9852, 0.971, 0.4585], ["Ge", 0.2593, 0.276, 0.4597], ["Si", 0.0081, 0.5324, 0.4676], ["Ge", 0.2271, 0.7378, 0.4596], ["Si", 0.5161, 0.0242, 0.4475], ["Ge", 0.7372, 0.2188, 0.4511], ["Si", 0.4568, 0.4971, 0.483], ["Ge", 0.7563, 0.7887, 0.4593], ["Si", 0.1102, 0.3886, 0.4175], ["Ge", 0.3741, 0.1401, 0.4085], ["Si", 0.1163, 0.8692, 0.4104], ["Ge", 0.3854, 0.6192, 0.4189], ["Si", 0.6082, 0.3777, 0.4164], ["Ge", 0.8864, 0.1111, 0.4097], ["Si", 0.6254, 0.8853, 0.4062], ["Ge", 0.87, 0.6268, 0.417], ["Si", 0.0054, 0.252, 0.3681], ["Ge", 0.2445, 0.0007, 0.3668], ["Si", 0.9962, 0.7444, 0.3662], ["Ge", 0.2477, 0.5026, 0.3692], ["Si", 0.5075, 0.256, 0.3646], ["Ge", 0.7524, 0.0028, 0.3619], ["Si", 0.5023, 0.7468, 0.3675], ["Ge", 0.7425, 0.496, 0.3694], ["Si", 0.1223, 0.125, 0.3197], ["Ge", 0.3778, 0.375, 0.3197], ["Si", 0.1223, 0.625, 0.3197], ["Ge", 0.3778, 0.875, 0.3197], ["Si", 0.6223, 0.125, 0.3197], ["Ge", 0.8778, 0.375, 0.3197], ["Si", 0.6223, 0.625, 0.3197], ["Ge", 0.8778, 0.875, 0.3197], ["Si", 0.0027, 0.0, 0.274], ["Ge", 0.2472, 0.25, 0.274], ["Si", 0.0027, 0.5, 0.274], ["Ge", 0.2472, 0.75, 0.274], ["Si", 0.5027, 0.0, 0.274], ["Ge", 0.7472, 0.25, 0.274], ["Si", 0.5027, 0.5, 0.274], ["Ge", 0.7472, 0.75, 0.274], ["Si", 0.1223, 0.375, 0.2284], ["Ge", 0.3778, 0.125, 0.2284], ["Si", 0.1223, 0.875, 0.2284], ["Ge", 0.3778, 0.625, 0.2284], ["Si", 0.6223, 0.375, 0.2284], ["Ge", 0.8778, 0.125, 0.2284], ["Si", 0.6223, 0.875, 0.2284], ["Ge", 0.8778, 0.625, 0.2284], ["Si", 0.0027, 0.25, 0.1827], ["Ge", 0.2472, 0.0, 0.1827], ["Si", 0.0027, 0.75, 0.1827], ["Ge", 0.2472, 0.5, 0.1827], ["Si", 0.5027, 0.25, 0.1827], ["Ge", 0.7472, 0.0, 0.1827], ["Si", 0.5027, 0.75, 0.1827], ["Ge", 0.7472, 0.5, 0.1827], ["Si", 0.1223, 0.125, 0.137], ["Ge", 0.3778, 0.375, 0.137], ["Si", 0.1223, 0.625, 0.137], ["Ge", 0.3778, 0.875, 0.137], ["Si", 0.6223, 0.125, 0.137], ["Ge", 0.8778, 0.375, 0.137], ["Si", 0.6223, 0.625, 0.137], ["Ge", 0.8778, 0.875, 0.137], ["Si", 0.0054, 0.0066, 0.0903], ["Ge", 0.2419, 0.2524, 0.0897], ["Si", 0.006, 0.5006, 0.0898], ["Ge", 0.2505, 0.7422, 0.0905], ["Si", 0.5041, 0.0046, 0.0911], ["Ge", 0.7462, 0.247, 0.09], ["Si", 0.5015, 0.5025, 0.0912], ["Ge", 0.7445, 0.7488, 0.0928], ["Si", 0.1181, 0.3737, 0.0403], ["Ge", 0.3883, 0.1422, 0.0461], ["Si", 0.128, 0.8762, 0.0473], ["Ge", 0.3945, 0.6359, 0.0417], ["Si", 0.6148, 0.3711, 0.046], ["Ge", 0.8859, 0.1362, 0.042], ["Si", 0.6263, 0.8769, 0.0472], ["Ge", 0.8823, 0.6348, 0.0474], ["Si", 0.9757, 0.2776, 0.9882], ["Ge", 0.2886, 0.9836, 0.0066], ["Si", 0.9581, 0.8066, 0.0063], ["Ge", 0.2675, 0.4884, 0.9982], ["Si", 0.4819, 0.2775, 0.9929], ["Ge", 0.7901, 0.9695, 0.005], ["Si", 0.512, 0.7945, 0.9869], ["Ge", 0.7619, 0.4867, 0.0064], ["O", 0.6674, 0.7856, 0.5086], ["O", 0.8747, 0.7735, 0.5795], ["O", 0.4508, 0.7304, 0.8703], ["O", 0.199, 0.5254, 0.9466], ["Lu", 0.3715, 0.582, 0.8177], ["O", 0.1077, 0.7078, 0.5761], ["O", 0.2339, 1.0, 0.9535], ["O", 0.9738, 0.5568, 0.6482], ["O", 0.0246, 0.8749, 0.646], ["O", 0.1737, 0.8054, 0.8955], ["O", 0.4972, 0.9789, 0.882], ["Lu", 0.1261, 0.6994, 0.647], ["Lu", 0.8163, 0.1586, 0.7156], ["O", 0.7525, 0.3278, 0.8863], ["Lu", 0.173, 0.8233, 0.822], ["O", 0.851, 0.7873, 0.7081], ["Lu", 0.6521, 0.5706, 0.6463], ["Lu", 0.3081, 0.7006, 0.5693], ["O", 0.4141, 0.293, 0.603], ["Lu", 0.5403, 0.6187, 0.915], ["O", 0.9807, 0.8271, 0.7975], ["Lu", 0.802, 0.6853, 0.8224], ["O", 0.2082, 0.9024, 0.7511], ["O", 0.1047, 0.6982, 0.7166], ["Lu", 0.0848, 0.647, 0.9047], ["O", 0.3743, 0.3712, 0.9779], ["O", 0.1902, 0.0781, 0.6831], ["O", 0.7396, 0.5461, 0.7071], ["O", 0.8402, 0.2525, 0.4945], ["O", 0.216, 0.2043, 0.51], ["O", 0.8874, 0.304, 0.5823], ["O", 0.3433, 0.5599, 0.7454], ["O", 0.2075, 0.5266, 0.626], ["O", 0.7481, 0.1186, 0.8422], ["O", 0.6637, 0.9752, 0.6013], ["O", 0.4607, 0.0214, 0.7886], ["O", 0.5214, 0.216, 0.849], ["Lu", 0.9096, 0.2352, 0.8623], ["Lu", 0.3489, 0.1335, 0.8336], ["Lu", 0.6125, 0.1477, 0.7885], ["O", 0.6446, 0.748, 0.7855], ["Lu", 0.7652, 0.1501, 0.6066], ["O", 0.2418, 0.216, 0.8864], ["O", 0.7534, 0.859, 0.8548], ["Lu", 0.3772, 0.4585, 0.6347], ["O", 0.4152, 0.7101, 0.959], ["O", 0.2962, 0.3192, 0.6774], ["O", 0.3807, 0.3678, 0.4877], ["O", 0.4202, 0.0784, 0.5577], ["Lu", 0.5167, 0.8565, 0.8228], ["Lu", 0.7668, 0.384, 0.5383], ["O", 0.3114, 0.7635, 0.6451], ["O", 0.9115, 0.5636, 0.785], ["O", 0.8802, 0.3909, 0.9781], ["O", 0.4944, 0.2525, 0.7385], ["Lu", 0.6625, 0.8358, 0.7268], ["Lu", 0.0292, 0.885, 0.5627], ["Lu", 0.3104, 0.7396, 0.7271], ["Lu", 0.8337, 0.4885, 0.9064], ["Lu", 0.2712, 0.009, 0.5183], ["Lu", 0.3505, 0.87, 0.9107], ["Lu", 0.8126, 0.8631, 0.6364], ["O", 0.979, 0.0547, 0.8624], ["O", 0.96, 0.0531, 0.7526], ["O", 0.6443, 0.7659, 0.6564], ["Lu", 0.4797, 0.8712, 0.6409], ["O", 0.0604, 0.0159, 0.5017], ["O", 0.5505, 0.2141, 0.9537], ["O", 0.585, 0.4705, 0.51], ["O", 0.881, 0.8828, 0.4802], ["Lu", 0.1305, 0.0718, 0.903], ["O", 0.4406, 0.9495, 0.4839], ["O", 0.6133, 0.1094, 0.4775], ["O", 0.9421, 0.4981, 0.514], ["O", 0.2648, 0.1771, 0.7709], ["O", 0.3522, 0.7662, 0.7961], ["Lu", 0.019, 0.2004, 0.5473], ["Lu", 0.2881, 0.137, 0.62], ["Lu", 0.0305, 0.0774, 0.6451], ["O", 0.4335, 0.0607, 0.6609], ["O", 0.7613, 0.9987, 0.9469], ["Lu", 0.2467, 0.4, 0.8895], ["O", 0.1868, 0.0002, 0.5818], ["Lu", 0.0244, 0.8794, 0.728], ["O", 0.7398, 0.5494, 0.5818], ["O", 0.02, 0.4357, 0.8795], ["O", 0.5334, 0.4387, 0.6764], ["O", 0.7009, 0.5397, 0.9566], ["Lu", 0.5114, 0.2393, 0.6692], ["O", 0.1191, 0.2345, 0.6083], ["O", 0.4882, 0.5914, 0.605], ["O", 0.7136, 0.0084, 0.7543], ["O", 0.628, 0.778, 0.9529], ["O", 0.8969, 0.6664, 0.886], ["O", 0.0134, 0.2122, 0.9433], ["Lu", 0.0828, 0.2033, 0.7497], ["O", 0.9709, 0.7705, 0.9553], ["Lu", 0.5864, 0.3943, 0.855], ["O", 0.2412, 0.8132, 0.5121], ["Lu", 0.1018, 0.3789, 0.6606], ["O", 0.6952, 0.2288, 0.6654], ["Lu", 0.3414, 0.0317, 0.7285], ["O", 0.4321, 0.9205, 0.9833], ["O", 0.9984, 0.2819, 0.805], ["Lu", 0.586, 0.6428, 0.5479], ["Lu", 0.0682, 0.4647, 0.8054], ["O", 0.1215, 0.3991, 0.7356], ["O", 0.4719, 0.8122, 0.5699], ["O", 0.1706, 0.6201, 0.84], ["O", 0.7345, 0.2798, 0.7632], ["Lu", 0.9173, 0.6051, 0.7167], ["Lu", 0.4759, 0.2531, 0.5409], ["O", 0.8443, 0.0367, 0.6625], ["Lu", 0.6272, 0.42, 0.7398], ["O", 0.5278, 0.4661, 0.7958], ["Lu", 0.7971, 0.8187, 0.9193], ["O", 0.9816, 0.2369, 0.6881], ["O", 0.9337, 0.0553, 0.5803], ["Lu", 0.9383, 0.5973, 0.5788], ["O", 0.4654, 0.8583, 0.7129], ["O", 0.4015, 0.5944, 0.5191], ["O", 0.6862, 0.5681, 0.8671], ["O", 0.6491, 0.247, 0.5619], ["O", 0.4326, 0.4763, 0.8858], ["O", 0.1188, 0.6242, 0.4783], ["Lu", 0.6274, 0.1084, 0.9001], ["O", 0.2647, 0.4067, 0.8189], ["Lu", 0.5747, 0.949, 0.5404], ["Lu", 0.864, 0.981, 0.8129], ["Lu", 0.3209, 0.3681, 0.7479], ["O", 0.2522, 0.9818, 0.855]]}, "structure_after_r2scan": {"lattice_angstrom": [[11.106, 0.0, 0.0], [0.0, 11.106, 0.0], [0.0, 0.0, 30.396]], "sites_fractional": [["Si", 0.9833, 0.9712, 0.4567], ["Ge", 0.2608, 0.2766, 0.4579], ["Si", 0.0062, 0.5322, 0.4653], ["Ge", 0.2252, 0.7381, 0.4591], ["Si", 0.5128, 0.025, 0.4455], ["Ge", 0.7347, 0.2175, 0.4498], ["Si", 0.4554, 0.5002, 0.4808], ["Ge", 0.7522, 0.7906, 0.457], ["Si", 0.1095, 0.387, 0.4169], ["Ge", 0.3727, 0.1424, 0.4071], ["Si", 0.1162, 0.869, 0.4097], ["Ge", 0.3827, 0.6217, 0.4186], ["Si", 0.6106, 0.3756, 0.4143], ["Ge", 0.8841, 0.1127, 0.4089], ["Si", 0.6218, 0.885, 0.4048], ["Ge", 0.8668, 0.6287, 0.4162], ["Si", 0.0045, 0.2513, 0.3672], ["Ge", 0.2447, 0.0, 0.3662], ["Si", 0.9953, 0.7446, 0.3656], ["Ge", 0.2474, 0.5023, 0.3689], ["Si", 0.5077, 0.2561, 0.3634], ["Ge", 0.7514, 0.0017, 0.3613], ["Si", 0.5004, 0.7455, 0.3666], ["Ge", 0.743, 0.4954, 0.3682], ["Si", 0.1223, 0.125, 0.3197], ["Ge", 0.3778, 0.375, 0.3197], ["Si", 0.1223, 0.625, 0.3197], ["Ge", 0.3778, 0.875, 0.3197], ["Si", 0.6223, 0.125, 0.3197], ["Ge", 0.8778, 0.375, 0.3197], ["Si", 0.6223, 0.625, 0.3197], ["Ge", 0.8778, 0.875, 0.3197], ["Si", 0.0027, 0.0, 0.274], ["Ge", 0.2472, 0.25, 0.274], ["Si", 0.0027, 0.5, 0.274], ["Ge", 0.2472, 0.75, 0.274], ["Si", 0.5027, 0.0, 0.274], ["Ge", 0.7472, 0.25, 0.274], ["Si", 0.5027, 0.5, 0.274], ["Ge", 0.7472, 0.75, 0.274], ["Si", 0.1223, 0.375, 0.2284], ["Ge", 0.3778, 0.125, 0.2284], ["Si", 0.1223, 0.875, 0.2284], ["Ge", 0.3778, 0.625, 0.2284], ["Si", 0.6223, 0.375, 0.2284], ["Ge", 0.8778, 0.125, 0.2284], ["Si", 0.6223, 0.875, 0.2284], ["Ge", 0.8778, 0.625, 0.2284], ["Si", 0.0027, 0.25, 0.1827], ["Ge", 0.2472, 0.0, 0.1827], ["Si", 0.0027, 0.75, 0.1827], ["Ge", 0.2472, 0.5, 0.1827], ["Si", 0.5027, 0.25, 0.1827], ["Ge", 0.7472, 0.0, 0.1827], ["Si", 0.5027, 0.75, 0.1827], ["Ge", 0.7472, 0.5, 0.1827], ["Si", 0.1223, 0.125, 0.137], ["Ge", 0.3778, 0.375, 0.137], ["Si", 0.1223, 0.625, 0.137], ["Ge", 0.3778, 0.875, 0.137], ["Si", 0.6223, 0.125, 0.137], ["Ge", 0.8778, 0.375, 0.137], ["Si", 0.6223, 0.625, 0.137], ["Ge", 0.8778, 0.875, 0.137], ["Si", 0.0043, 0.0083, 0.0903], ["Ge", 0.2434, 0.2497, 0.0897], ["Si", 0.0053, 0.5002, 0.0899], ["Ge", 0.2459, 0.7491, 0.0906], ["Si", 0.5036, 0.0043, 0.0911], ["Ge", 0.7458, 0.247, 0.0905], ["Si", 0.5052, 0.5019, 0.0901], ["Ge", 0.7467, 0.7472, 0.0929], ["Si", 0.1123, 0.3664, 0.0411], ["Ge", 0.389, 0.1393, 0.0448], ["Si", 0.1238, 0.8779, 0.046], ["Ge", 0.3692, 0.6162, 0.0427], ["Si", 0.6158, 0.3689, 0.045], ["Ge", 0.882, 0.1353, 0.0417], ["Si", 0.6287, 0.8777, 0.0481], ["Ge", 0.8841, 0.6347, 0.0464], ["Si", 0.9707, 0.2754, 0.9887], ["Ge", 0.286, 0.9823, 0.0061], ["Si", 0.9561, 0.8062, 0.0048], ["Ge", 0.2558, 0.4742, 0.9975], ["Si", 0.4814, 0.2769, 0.9926], ["Ge", 0.7897, 0.9684, 0.0041], ["Si", 0.5261, 0.8069, 0.9869], ["Ge", 0.7613, 0.4872, 0.0075], ["O", 0.6629, 0.7866, 0.5059], ["O", 0.8691, 0.7714, 0.5779], ["O", 0.446, 0.7315, 0.8758], ["O", 0.1954, 0.5236, 0.9464], ["Lu", 0.367, 0.5784, 0.8192], ["O", 0.1028, 0.7061, 0.5744], ["O", 0.2256, 0.9971, 0.9539], ["O", 0.9719, 0.5551, 0.6478], ["O", 0.0199, 0.874, 0.6413], ["O", 0.1734, 0.7999, 0.8958], ["O", 0.4926, 0.9818, 0.8808], ["Lu", 0.1228, 0.7008, 0.6462], ["Lu", 0.8114, 0.1552, 0.714], ["O", 0.7474, 0.3259, 0.8865], ["Lu", 0.1695, 0.8195, 0.8226], ["O", 0.8485, 0.7874, 0.7069], ["Lu", 0.6485, 0.5689, 0.6456], ["Lu", 0.305, 0.6931, 0.5699], ["O", 0.4097, 0.2922, 0.6035], ["Lu", 0.5351, 0.6132, 0.9189], ["O", 0.9812, 0.8281, 0.7967], ["Lu", 0.788, 0.6748, 0.8236], ["O", 0.2069, 0.899, 0.7514], ["O", 0.1029, 0.6982, 0.7154], ["Lu", 0.0791, 0.6445, 0.9044], ["O", 0.3724, 0.3694, 0.9777], ["O", 0.1863, 0.0746, 0.6823], ["O", 0.7358, 0.5469, 0.7066], ["O", 0.8365, 0.254, 0.4927], ["O", 0.219, 0.2043, 0.508], ["O", 0.8825, 0.3059, 0.58], ["O", 0.3433, 0.5568, 0.7457], ["O", 0.2054, 0.5292, 0.6223], ["O", 0.7443, 0.117, 0.8412], ["O", 0.6621, 0.9744, 0.5989], ["O", 0.457, 0.0163, 0.7884], ["O", 0.5176, 0.2135, 0.8478], ["Lu", 0.9032, 0.2311, 0.8625], ["Lu", 0.345, 0.13, 0.8335], ["Lu", 0.608, 0.1456, 0.7875], ["O", 0.6366, 0.7414, 0.785], ["Lu", 0.7606, 0.1487, 0.604], ["O", 0.2362, 0.2133, 0.8859], ["O", 0.7466, 0.8547, 0.8527], ["Lu", 0.3723, 0.4581, 0.6357], ["O", 0.4368, 0.6887, 0.979], ["O", 0.2868, 0.3209, 0.6773], ["O", 0.3842, 0.3681, 0.4847], ["O", 0.4175, 0.0765, 0.5569], ["Lu", 0.5142, 0.8528, 0.8242], ["Lu", 0.7612, 0.3854, 0.5366], ["O", 0.3079, 0.7625, 0.6429], ["O", 0.9036, 0.5631, 0.7848], ["O", 0.8771, 0.3899, 0.9778], ["O", 0.4883, 0.252, 0.7383], ["Lu", 0.6586, 0.8308, 0.7268], ["Lu", 0.0259, 0.8841, 0.5634], ["Lu", 0.3083, 0.7363, 0.7281], ["Lu", 0.8296, 0.4843, 0.9079], ["Lu", 0.267, 0.0077, 0.5182], ["Lu", 0.344, 0.8781, 0.9091], ["Lu", 0.8084, 0.8605, 0.6355], ["O", 0.9714, 0.0497, 0.8635], ["O", 0.955, 0.0525, 0.7522], ["O", 0.6402, 0.7643, 0.6551], ["Lu", 0.4752, 0.8696, 0.6403], ["O", 0.0582, 0.0164, 0.4997], ["O", 0.5474, 0.2172, 0.9518], ["O", 0.5889, 0.4815, 0.5042], ["O", 0.8779, 0.883, 0.4766], ["Lu", 0.1229, 0.0722, 0.9037], ["O", 0.4363, 0.9524, 0.482], ["O", 0.6146, 0.1073, 0.4739], ["O", 0.9387, 0.4995, 0.5116], ["O", 0.2594, 0.1741, 0.7708], ["O", 0.351, 0.7628, 0.7976], ["Lu", 0.0169, 0.2027, 0.5469], ["Lu", 0.2829, 0.1367, 0.6209], ["Lu", 0.0263, 0.0774, 0.6442], ["O", 0.43, 0.0591, 0.6606], ["O", 0.7587, 0.0004, 0.9461], ["Lu", 0.2364, 0.3964, 0.8887], ["O", 0.182, 0.005, 0.5808], ["Lu", 0.0229, 0.8792, 0.7292], ["O", 0.7356, 0.549, 0.5805], ["O", 0.0179, 0.4358, 0.8803], ["O", 0.5314, 0.4372, 0.6762], ["O", 0.6979, 0.5407, 0.958], ["Lu", 0.5095, 0.2372, 0.6693], ["O", 0.1146, 0.2364, 0.6079], ["O", 0.4837, 0.588, 0.6036], ["O", 0.7096, 0.0039, 0.7538], ["O", 0.6252, 0.7845, 0.948], ["O", 0.8909, 0.6631, 0.8857], ["O", 0.0084, 0.2113, 0.9432], ["Lu", 0.0768, 0.2031, 0.7504], ["O", 0.9715, 0.7736, 0.9535], ["Lu", 0.5778, 0.3916, 0.8569], ["O", 0.2395, 0.8114, 0.5113], ["Lu", 0.0955, 0.3798, 0.6608], ["O", 0.6914, 0.2247, 0.663], ["Lu", 0.3372, 0.0292, 0.7283], ["O", 0.4271, 0.9163, 0.979], ["O", 0.9942, 0.2802, 0.8061], ["Lu", 0.584, 0.6446, 0.547], ["Lu", 0.0603, 0.4642, 0.8056], ["O", 0.1132, 0.3993, 0.7359], ["O", 0.4693, 0.8097, 0.5685], ["O", 0.1645, 0.619, 0.839], ["O", 0.7289, 0.2773, 0.7607], ["Lu", 0.9141, 0.6059, 0.7165], ["Lu", 0.4664, 0.2519, 0.5409], ["O", 0.8405, 0.0351, 0.6604], ["Lu", 0.6226, 0.4214, 0.7405], ["O", 0.5255, 0.4646, 0.7974], ["Lu", 0.798, 0.8218, 0.9172], ["O", 0.9775, 0.2351, 0.6876], ["O", 0.93, 0.0587, 0.5784], ["Lu", 0.9356, 0.5955, 0.578], ["O", 0.4613, 0.8536, 0.7118], ["O", 0.3981, 0.5932, 0.5173], ["O", 0.677, 0.5651, 0.8699], ["O", 0.6427, 0.2474, 0.5586], ["O", 0.424, 0.4768, 0.8865], ["O", 0.1193, 0.621, 0.4753], ["Lu", 0.6245, 0.1085, 0.8993], ["O", 0.2585, 0.4057, 0.8184], ["Lu", 0.5692, 0.9478, 0.5393], ["Lu", 0.8591, 0.9775, 0.8122], ["Lu", 0.3149, 0.366, 0.7481], ["O", 0.2466, 0.9801, 0.856]]}, "definitions": "The barrier for holes is the channel's valence edge less the insulator's, and that for electrons is the insulator's conduction edge less the channel's. By our own rule, the glass's valence edge passes over one filled level for every 20 anions, which in oxides usually puts it 0.2 to 0.7 eV under the highest, and with nitrogen can put it further. Its conduction edge passes over up to as many empty levels that are spread over fewer than ten atoms.", "run_times": ["r²SCAN and HSE06 on the channel's crystal in our DFT code (8 atoms): 40 s on 16 vCPUs (AMD EPYC).", "melt, quench and vibrations of the glass with PET-MAD, 6 runs (100 atoms): 776 to 1,995 s each on 4 vCPUs (AMD EPYC, Intel Xeon).", "r²SCAN relaxation of the glass in our DFT code, 6 runs (100 atoms): 135 to 831 s each on 16 vCPUs (AMD EPYC).", "levels of the glass in our DFT code, once with HSE06 and twice with dielectric-dependent PBE0, 6 runs (100 atoms): 531 to 915 s each on 16 vCPUs (AMD EPYC, Intel Xeon).", "melt and quench of the insulator on the channel with PET-MAD, 10 runs (219 atoms): 887 to 3,743 s each on 16 vCPUs (AMD EPYC, Intel Xeon).", "r²SCAN relaxation of the stack in our DFT code, 10 runs (219 atoms): 185 to 736 s each on 16 vCPUs (AMD EPYC, Intel Xeon)."]}